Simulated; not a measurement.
{"molecule": "CrO2(OiPr)2", "what": "The cross section and rate for the ionisation of diisopropoxodioxochromium by electrons, with its polarisability, in the gas", "formula": "C6H14CrO4", "ligands": {"OiPr": "isopropoxo"}, "about": "Each species is calculated as one molecule in vacuum, in its lowest form found. Molecules are chosen to fill series, and some have never been made.", "series": ["The ions of CrO2X2, in the gas"], "method": {"structure": "The lowest form found of the neutral, a singlet, from starts that the learned potential OrbMol-v2 proposed. It was relaxed in ωB97X-D3(BJ), in PySCF.", "cross_section": "The binary-encounter-Bethe (BEB) model of Kim and Rudd (Phys. Rev. A 50, 3954), a formula with no fitted constant, on the binding and kinetic energies of Hartree–Fock orbitals from PySCF 2.15.1. Those are in def2-TZVP. The level with the largest share (94%) of the orbital that ωB97X-D3(BJ)'s ion lacks is moved to ωB97M-V's vertical ionisation energy, as is any that lies above that, and the others keep Hartree–Fock's energies, which are often too deep. The rates depend strongly on those levels, so they're rougher than the peak. It's the total over all the ions that a collision gives, but leaves out excitation followed by autoionisation. Orbitals of like energies are listed together. Atoms beyond Ne have that basis uncontracted, and SBKJC core potentials, after Huo and Kim (Chem. Phys. Lett. 319, 576). Ionisation from those cores is left out.", "on_G₀W₀'s_levels": "The same sum, on ωB97X-D3(BJ)'s orbitals in that basis, with their binding energies from PySCF's G₀W₀ (density-fitted, by analytic continuation), and with no level moved. Each estimates a band of the photoelectron spectrum, without spin–orbit coupling, though beyond about 20 eV a real band often breaks up into satellites. Levels that DFT puts deeper than 40 eV only keep DFT's energies, and are marked so. A level's make-up is Löwdin's, in the free atoms' orbitals.", "dipole_and_polarisability": "ωB97M-V without its VV10 term, in PySCF, with all electrons in x2c-TZVPPall and diffuse functions. The polarisability is the electronic part alone, from the dipole in small static fields."}, "checks_against_measurements": ["On 1 measured peak cross section of a transition metal's compound, BEB on Hartree–Fock's levels is off by 0.30 Å² (2.0%), but that is too few to judge. BEB on G₀W₀'s levels is off by 9.7%.", "The rates, and the cross sections away from the peak, aren't checked.", "On 23 measured first photoelectron bands of transition metals' compounds (mostly closed shells), G₀W₀ is off by a mean of 0.25 eV (2.6%) and at most 0.7 eV, which passes the limit of 5% that was set beforehand. Their deeper levels aren't checked.", "On 16 measured polarisabilities (of hydrides, halides, three metallocenes and OsO4), ωB97M-V is off by a mean of 0.31 Å³ (3.6%), which passes the limit of 6% that was set beforehand, as do its trends. It had no case like this one, so this counts as unchecked."], "doubts": ["Some of these results are doubtful; see the notes after them."], "vertical_ionisation_energy_eV": {"ωB97M-V": 10.17, "PBE0-D3(BJ)": 9.86, "r²SCAN-D4": 9.62, "B2GP-PLYP-D3(BJ)": 13.16}, "Hartree–Fock_orbitals_[binding_eV,kinetic_eV,electrons]": [[12.1, 55.7, 2, "moved to the ionisation energy"], [12.7, 49.6, 4], [12.9, 45.0, 2], [13.5, 64.7, 2], [14.1, 38.8, 4], [14.3, 56.9, 2], [14.7, 41.9, 6], [14.9, 31.2, 2], [15.1, 27.9, 2], [15.3, 45.7, 2], [15.4, 56.7, 2], [16.2, 47.7, 2], [16.6, 59.6, 2], [17.2, 49.7, 4], [17.4, 45.4, 2], [17.6, 62.2, 2], [17.9, 68.9, 2], [18.8, 46.3, 4], [22.1, 42.0, 4], [25.8, 35.2, 4], [28.6, 41.4, 4], [34.9, 86.6, 4], [36.9, 71.3, 4], [68.6, 85.1, 6], [104.1, 46.9, 2], [306.2, 435.9, 12], [560.7, 794.6, 8]], "BEB_cross_section_Å²": {"12 eV": 0.165, "15 eV": 1.05, "20 eV": 5.25, "30 eV": 12.6, "50 eV": 19.8, "70 eV": 22.1, "100 eV": 22.4, "200 eV": 18.9, "500 eV": 11.6, "1000 eV": 7.2}, "its_peak": {"eV": 89, "Å²": 22.5}, "BEB_rate_coefficient_for_Maxwellian_electrons_m³_per_s": {"kT = 2 eV": {"value": 1.9e-16, "with_the_methods'_highest_and_lowest_ionisation_energies": [1.2e-16, 2.2e-16]}, "kT = 3 eV": {"value": 2.1e-15, "with_the_methods'_highest_and_lowest_ionisation_energies": [1.6e-15, 2.3e-15]}, "kT = 5 eV": {"value": 1.8e-14, "with_the_methods'_highest_and_lowest_ionisation_energies": [1.6e-14, 1.9e-14]}, "kT = 10 eV": {"value": 1.2e-13, "with_the_methods'_highest_and_lowest_ionisation_energies": [1.1e-13, 1.2e-13]}}, "on_G₀W₀'s_levels": {"G₀W₀_levels_[binding_eV,kinetic_eV,electrons,make-up]": [[10.4, 61.2, 2, "73% O 2p"], [11.1, 59.0, 4, "65% O 2p, 21% C 2p"], [11.4, 62.2, 2, "82% O 2p"], [11.5, 51.3, 2, "49% O 2p, 25% C 2p"], [12.8, 53.8, 2, "41% O 2p, 34% C 2p"], [13.0, 40.0, 4, "50% C 2p, 26% H 1s"], [13.2, 50.7, 4, "44% O 2p, 31% C 2p"], [13.4, 39.6, 2, "38% C 2p, 30% O 2p"], [13.8, 58.0, 2, "30% O 2p, 29% C 2p"], [14.0, 41.0, 2, "47% C 2p, 26% H 1s"], [14.1, 34.0, 4, "54% C 2p, 33% H 1s"], [14.5, 65.9, 6, "41% O 2p, 22% C 2p"], [15.3, 51.6, 2, "38% C 2p, 32% O 2p"], [15.3, 52.0, 2, "37% O 2p, 33% C 2p"], [15.8, 43.8, 4, "48% C 2p, 20% O 2p"], [16.9, 44.3, 4, "42% C 2p, 30% O 2p"], [19.7, 43.6, 4, "26% C 2s, 26% H 1s"], [22.8, 36.1, 4, "48% C 2s, 32% H 1s"], [24.8, 43.5, 4, "52% C 2s, 21% H 1s"], [28.4, 88.2, 4, "84% O 2s"], [30.7, 71.0, 4, "64% O 2s"], [57.5, 83.5, 6, "97% Cr 3p", "DFT's"], [87.5, 45.9, 2, "96% Cr 3s", "DFT's"], [280.2, 435.5, 12, "99% C 1s", "DFT's"], [523.9, 793.8, 8, "100% O 1s", "DFT's"]], "BEB_cross_section_Å²": {"12 eV": 0.314, "15 eV": 2.3, "20 eV": 7.82, "30 eV": 16.3, "50 eV": 24.1, "70 eV": 26.3, "100 eV": 26.4, "200 eV": 21.9, "500 eV": 13.4, "1000 eV": 8.24}, "its_peak": {"eV": 84, "Å²": 26.6}, "BEB_rate_coefficient_for_Maxwellian_electrons_m³_per_s": {"kT = 2 eV": 3.3e-16, "kT = 3 eV": 3.4e-15, "kT = 5 eV": 2.7e-14, "kT = 10 eV": 1.6e-13}, "agreement": "Its first level, at 10.42 eV, is 3% above ωB97M-V's vertical ionisation energy. Its peak is 18% above that on Hartree–Fock's levels, and its rate at kT = 3 eV is 63% above theirs."}, "in_ωB97M-V": {"dipole_moment_D": 3.38, "mean_polarisability_Å³": 18.8}, "atoms_in_ωB97X-D3(BJ)_Å": "Cr 0.000 0.000 0.000; O -1.117 1.012 -0.351; O 0.486 -0.788 -1.240; C 3.599 1.569 0.923; C 2.684 0.382 0.661; C 2.832 -0.729 1.692; O 1.331 0.877 0.672; H 3.437 2.355 0.171; H 3.401 1.992 1.920; H 4.652 1.252 0.879; H 2.876 -0.024 -0.348; H 3.864 -1.111 1.692; H 2.600 -0.348 2.699; H 2.153 -1.567 1.473; C -0.888 0.064 3.248; C -1.561 -0.782 2.176; C -2.140 -2.082 2.715; O -0.604 -1.133 1.159; H -0.062 -0.497 3.714; H -0.479 0.993 2.822; H -1.614 0.333 4.031; H -2.357 -0.192 1.686; H -1.351 -2.685 3.190; H -2.917 -1.868 3.465; H -2.590 -2.671 1.902", "notes_on_the_results": {"doubts": ["The double hybrid lies 2.99 eV outside the other functionals' range for the vertical ionisation energy. Either side may be wrong, as where one determinant describes a species badly.", "In the reference determinant of B2GP-PLYP-D3(BJ), CrO2(OiPr)2⁺ at the neutral's structure is a mixture of spins (⟨S²⟩ is 2.07, against 0.75 for a pure doublet), which makes B2GP-PLYP-D3(BJ) less sure."]}, "run_times": ["ωB97X-D3(BJ) relaxations of a neutral species, with its vibrations, and its single points in four functionals and with spin–orbit coupling, and its ions at that structure, its Hartree–Fock orbitals and its dipole in small fields, in PySCF (25 atoms): 1,631 s on 16 vCPUs (AMD EPYC).", "ωB97X-D3(BJ) single points of a neutral and its cation, with the neutral's Hartree–Fock orbitals and G0W0 levels, in PySCF (25 atoms): 312 s on 16 vCPUs (Intel Xeon)."]}